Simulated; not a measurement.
{"formula": "Ni3Si", "space_group": "Pm-3m", "property": "the elastic constants, and the bulk, shear and Young's moduli", "method": {"name": "small strains, starting from the crystal as relaxed in PBE+D3", "program": "our DFT code", "run_in": "PBE+D3", "as_run": ["Our DFT code strained the relaxed crystal, in PBE+D3."], "in_general": "The cell is strained slightly along each independent direction, its atoms are relaxed, and the elastic constants are read from the stresses, in the ground state's own method and magnetic order. The moduli are Hill's means for a dense polycrystal at 0 K. They say how a perfect crystal gives at first, and nothing of when it yields or breaks. Our DFT code, VASP or ABINIT gives the forces and stresses, and our own scripts fit the constants to them. Outside our DFT code they also relax the atoms, and they correct VASP's stress for its cutoff."}, "notes": ["Our DFT code strained the relaxed crystal, in PBE+D3."], "values": {"bulk_modulus_in_GPa": 236, "shear_modulus_in_GPa": 117, "Young's_modulus_in_GPa": 301}, "structure": {"cell": {"a": 3.465}, "sites": [["Ni", "3c", 0, 0.5, 0.5], ["Si", "1a", 0, 0, 0]], "relaxed_in": "PBE+D3", "starting_structure": "a calculated one from the Materials Project"}, "notes_on_the_results": {"notes": ["Elastic constants in GPa (atoms relaxed under strains of about 2%): C₁₁ = 343, C₁₂ = 182, C₄₄ = 150.", "A polycrystal, by Hill's mean: bulk modulus 236 GPa, shear modulus 117 GPa, Young's modulus 301 GPa, Poisson's ratio 0.29."]}, "run_times": {"this_calculation": ["Our DFT code, PBE+D3 relaxation in a fixed cell for the elastic constants, 2 runs (4 atoms, 21×21×21 k-mesh, 1 step): 10 to 18 s each on 16 vCPUs."]}}